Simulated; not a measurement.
{"series": "AlFI3*, on the clean faces of conductors", "what_changes": "the face", "about": "These values are gathered from the members' own records, and the series may have further members that aren't given here. A pair of members is compared in the methods that have both. The methods disagree on it if two put it in opposite orders, each by more than any stated margin, and it's otherwise too close to tell if one is within that margin. Signs are counted likewise. A percentage is null where the mean size is within the margin. Agreement between methods doesn't show that they're right.", "quantities": [{"quantity": "the energy of Al(solid) + HF(g) + 3 HI(g) → AlFI3* + 2 H2(g), in eV", "methods_and_checks": ["Plane-wave PAW DFT. rev-vdW-DF2 made the structures and vibrations, from starts that learned potentials proposed, and r²SCAN+rVV10, optB88-vdW and RPBE are single points on those structures. optB88-vdW is close kin to rev-vdW-DF2, so their agreement shows little, and RPBE has no dispersion, so it binds large fragments too weakly. A star marks what is adsorbed. Each fragment is alone in its cell on a clean face, where a film that grows is crowded and rough. Energies are electronic, with no zero-point energy unless they say so. Against 9 binding energies of H, O and small molecules on Ru, Rh and Ir, derived from measurements, the mean absolute error was 0.33 eV (29% of the mean size) in rev-vdW-DF2, 0.49 (43%) in r²SCAN+rVV10, 0.33 (29%) in optB88-vdW and 0.29 (25%) in RPBE. In rev-vdW-DF2, all of them were too strong. RPBE's error is mostly that of NH₃ and two alkanes, which it binds too weakly or not at all. In rev-vdW-DF2, 7 differences between them of over 0.2 eV (0.61 on average) were 25% off, and 100% had the right sign. So rev-vdW-DF2 missed our pass mark (0.2 eV and 25%, with differences under 50% off and 85% right in sign). Trends between faces are barely tested. No measured case had a halogen, a precursor or a large ligand, or was on Mo or a compound. In all 26 whole reactions that were checked against tabulated enthalpies (of metal halides, carbonyls and RuO₄), all four methods put the way from the gaseous precursor to the film too far uphill, by a mean 1.6 to 1.9 eV a molecule (47% to 57% of the mean size). Their spread doesn't show this error, and how it's shared among the steps is unknown."], "members": [{"member": "Al₃Ta(110)", "note": "In DFT 1 of its 3 starts didn't stay whole, and the lowest of those became AlFI2* + I*, so this minimum may be a high and short-lived one, whose energy is no guide to how strongly the face binds it.", "rev-vdW-DF2": -6.66, "r²SCAN+rVV10": -6.87, "optB88-vdW": -6.95, "RPBE": -5.18}, {"member": "Al₃Ti(110)", "rev-vdW-DF2": -6.14, "r²SCAN+rVV10": -6.42, "optB88-vdW": -6.6, "RPBE": -5.02}, {"member": "D0₂₃-ZrAl₃(110)", "note": "In DFT 1 of its 5 starts didn't stay whole, and the lowest of those became AlFI2* + I*, so this minimum may be a high and short-lived one, whose energy is no guide to how strongly the face binds it.", "rev-vdW-DF2": -6.39, "r²SCAN+rVV10": -6.73, "optB88-vdW": -6.85, "RPBE": -5.29}, {"member": "IrAl(110)", "note": "In DFT 1 of its 4 starts didn't stay whole, and the lowest of those became AlF* + 3 I*, so this minimum may be a high and short-lived one, whose energy is no guide to how strongly the face binds it.", "rev-vdW-DF2": -7.52, "r²SCAN+rVV10": -8.22, "optB88-vdW": -7.7, "RPBE": -5.71}, {"member": "RhAl(110)", "note": "In DFT 1 of its 2 starts didn't stay whole, and the lowest of those became AlF* + 3 I*, so this minimum may be a high and short-lived one, whose energy is no guide to how strongly the face binds it.", "rev-vdW-DF2": -7.74, "r²SCAN+rVV10": -8.35, "optB88-vdW": -7.95, "RPBE": -5.92}, {"member": "γ-TiAl(110)", "rev-vdW-DF2": -6.18, "r²SCAN+rVV10": -6.5, "optB88-vdW": -6.64, "RPBE": -5.14}], "agreement": {"margin": 0.05, "all methods but RPBE": {"on_each_member's_sign": {"agree": 6, "disagree": 0}, "on_each_pair's_order": {"agree": 14, "disagree": 0, "too_close_to_tell": 1}}, "all methods": {"on_each_member's_sign": {"agree": 6, "disagree": 0}, "on_each_pair's_order": {"agree": 12, "disagree": 1, "too_close_to_tell": 2}}, "r²SCAN+rVV10 against rev-vdW-DF2": {"on_each_member's_sign": {"agree": 6, "disagree": 0}, "on_each_pair's_order": {"agree": 14, "disagree": 0, "too_close_to_tell": 1}, "mean_difference": -0.41, "mean_absolute_difference_as_percent_of_the_mean_size": 6.1, "mean_absolute_difference_in_changes_between_members_as_percent_of_their_mean_size": 28.2}, "optB88-vdW against rev-vdW-DF2": {"on_each_member's_sign": {"agree": 6, "disagree": 0}, "on_each_pair's_order": {"agree": 14, "disagree": 0, "too_close_to_tell": 1}, "mean_difference": -0.343, "mean_absolute_difference_as_percent_of_the_mean_size": 5.1, "mean_absolute_difference_in_changes_between_members_as_percent_of_their_mean_size": 18.9}, "RPBE against rev-vdW-DF2": {"on_each_member's_sign": {"agree": 6, "disagree": 0}, "on_each_pair's_order": {"agree": 12, "disagree": 1, "too_close_to_tell": 2}, "mean_difference": 1.4, "mean_absolute_difference_as_percent_of_the_mean_size": 20.6, "mean_absolute_difference_in_changes_between_members_as_percent_of_their_mean_size": 52.0}}}]}